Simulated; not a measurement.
{"step": "Si3H8* → SiH3SiH2* + SiH3*", "covered_by": "CH2CHCH2*, 4 in the cell, or 2.5 a nm²", "face": "IrSi(011)", "about": "Part of a network of reactions for the thermal atomic layer deposition of IrSi on itself. The slab was cut from the crystal at rev-vdW-DF2's lattice (a = 5.556, b = 3.295, c = 6.265 Å), and is 7.4 Å thick, with its lowest 50% of atoms held and Si outermost. In rev-vdW-DF2 it had the lowest surface energy, by only 1 to 3%, of 38 endings of 9 low-index faces that aren't polar, each in its smallest cell, at chemical potentials midway between those of the film's equilibria with its two neighbouring solids. In rev-vdW-DF2's tests of this slab with Cl, CO and an adatom, a finer k-mesh than the energies' moved an energy of adsorption by up to 0.03 eV (1.6%), and more held layers by 0.07 eV (4.1%), where the percentages are of those energies' mean size.", "method": "Plane-wave PAW DFT in our DFT code. rev-vdW-DF2 made the structures and vibrations, from starts that learned potentials proposed, and r²SCAN+rVV10, optB88-vdW and RPBE are single points on those structures. optB88-vdW is close kin to rev-vdW-DF2, so their agreement shows little. RPBE has no dispersion, so it binds large fragments too weakly, to the slab and to each other. A star marks what is adsorbed. Energies are electronic, with no zero-point energy unless they say so. PET-MAD ran with D3 dispersion. The slab is Ir48Si48, with its lowest 48 atoms held, in a cell of 1.57 nm² by 25 Å, with a dipole correction. Its k-mesh is 2×2 shifted for structures and 2×2 shifted for energies, which are extrapolated from a Gaussian smearing of 0.2 eV. Each energy had a search for lower electronic states. rev-vdW-DF2's also tested for a magnet, and the other methods have spin only where it found one. In a bond or a structure the slab's atoms are marked (s) and the layer's (l), and z is from the slab's highest atom under the layer alone. Atoms count as bonded within 1.22 times the sum of their covalent radii plus 0.1 Å, and hollows of different stacking aren't told apart. Wavenumbers are with the slab held still, so by the reduced mass the stretch of a bond to one of its atoms is too low, by up to about half where that atom is much the lighter. The layer is held still too, so the stretch of a heavy atom's bond to one of its light atoms can be several times too low. The layer's copies are spectators, and whatever the equation names is added to them. Every structure has that same count, which stay whole on the slab but are arranged anew, and its energy is taken against the layer alone, as its own search arranged it, which needn't be the lowest way. What is added can squeeze the spectators into the rest of a small cell, which can cost more than on a wide face at this coverage. Only a metal atom that is added, bare or in a complex, may bond to spectators, and not if one of its ligands is their like. Any other bond to one counts as another species, and so as another step. Whether such a layer would form, or last at a process's temperature, isn't tested here. Each reactant and product is at its lowest found, in a cell of its own with the whole layer. But Si3H8* was sought by landing the free molecule, so a lower form may lie behind a barrier. A path may pass through such a form, and the values still count from the given one.", "the_layer_alone_in_rev-vdW-DF2": {"copies_by_their_bonds": {"C to 1 Ir; C to 1 Si (×2)": 4}}, "search": "The learned potential PET-MAD began 36 scans and 80 guesses with the bonds half made, and refined the lowest. DFT tried 2 of its lowest paths, and a lower one may exist. Moves between sites, of the spectators too, are taken to be faster than the step.", "known_errors": ["Against 15 barriers of small molecules on Ru, Rh, Ir and NiAl, derived from measurements (three are those of functionals that match molecular beams, one of them RPBE), the mean absolute error was 0.41 eV (46% of the mean size) in rev-vdW-DF2, 0.50 (55%) in r²SCAN+rVV10, 0.35 (39%) in optB88-vdW and 0.16 (18%) in RPBE. On average rev-vdW-DF2 put the 7 from the gas 0.56 eV (77%) too low, the 5 splittings on the surface 0.29 eV (31%) too low and the 3 recombinations 0.28 eV (22%) too high. In rev-vdW-DF2, 29 differences between them of over 0.2 eV (0.87 on average) were 58% off, and 86% had the right sign. So rev-vdW-DF2 missed our pass mark (0.2 eV and 25%, with differences under 50% off and 85% right in sign). RPBE met it. Trends between faces are barely tested. No measured case had a halogen, a precursor or a large ligand, or was on Mo or a silicide.", "That check is of clean faces. Among spectators only two values were checked, water's binding among O on Ru and CO's barrier to burning among O on Rh (with 0.44 of a layer, against the measured 0.5), and the mean absolute error was 0.18 eV (20% of the mean size) in rev-vdW-DF2, 0.33 (37%) in r²SCAN+rVV10, 0.18 (21%) in optB88-vdW and 0.27 (30%) in RPBE. These are too few for a pass.", "A lower arrangement may exist. A fragment that is no step's reactant has seldom had such a start.", "Of 161 random states and tops on covered faces, a search twice as long from another seed found one lower by over 0.1 eV for 29 (18%), by 1.12 eV at most, and only a higher one for 25. It found one for 1 of the 2 that had none.", "In 14 random cases with no spin in the narrower cells, VASP's r²SCAN+rVV10 gave the saddles' heights over their two ends within 0.008 eV of this program's on average (1.0% of their mean size), and 0.04 eV at worst."], "outcome": "On the lowest proposed path DFT couldn't converge this step's saddle, so the barrier is only an estimate, which may be too high or too low. The top is no stationary point: DFT relaxed it with its reacting coordinates held where PET-MAD's path was highest, and with springs on any other bond within the adsorbate that was about to part. Its distances from the slab were held too, as a first relaxation slid away from that point or was otherwise unsound. ", "reaction_energy_eV": {"covered": {"rev-vdW-DF2": -2.95, "r²SCAN+rVV10": -3.34, "optB88-vdW": -2.6, "RPBE": -1.69, "range": "1.65 eV, 62% of their mean size (0.74 eV without RPBE)", "signs": "agree"}}, "in_rev-vdW-DF2": {"apart": {"Si3H8*": "it lies clear of the slab", "SiH3SiH2*": "Si to 2 Ir; H to 1 Ir", "SiH3*": "Si to 2 Ir; H to 1 Ir"}, "at_the_top": {"bonds_to_the_slab_Å": {"H3–Ir(s)": [1.96], "Si5–Ir(s)": [2.9], "H7–Ir(s)": [1.79]}, "own_bonds_Å": {"Si1–H2": 1.5, "Si1–H3": 1.56, "Si1–H4": 1.49, "Si1–Si5": 2.32, "Si5–H6": 1.51, "Si5–H7": 1.65, "Si5–Si8": 2.41, "Si8–H9": 1.5, "Si8–H10": 1.5, "Si8–H11": 1.5}, "bader_charge_e": 0.03, "bader_charges_e": {"Si1": 1.89, "Si5": 1.17, "Si8": 1.85}, "work_function_eV": {"the_layer_alone": 4.29, "with_it": 4.35}, "wavenumbers_cm-1": "79i 50 65 87 115 128 143 176 295 332 365 396 446 465 506 541 615 732 798 833 884 910 912 917 1155 1344 1675 1979 2111 2114 2127 2134 2151", "to_the_nearest_spectators_Å": ["H4–H(l) 2.61", "Si5–H(l) 2.64", "Si1–H(l) 2.88"]}}, "notes": ["Si3H8* is bound differently on the clean face (H to 1 Ir), so the two faces' values are of unlike states.", "The clean face's top is no saddle.", "Past the top further bonds part, to give SiH3SiH* + SiH2* + 2 H*, so the path doesn't end at the equation's products.", "The two faces' tops are bound in unlike ways, so their difference includes a change of path.", "Where a top lies below the reactants or the products, the barrier is only the rise to the higher of those.", "In RPBE the reactant lies above the free molecule at this structure, so barriers and rates from that state mean little there."], "doubts": ["Some of these results are doubtful; see the notes after them."], "notes_on_the_results": {"doubts": ["On PET-MAD 10 of 56 starts of Si3H8* broke up, so it may split where it reaches the slab, as most of those starts put it in a ready hole in the layer. Its state is only the lowest that stayed whole.", "In rev-vdW-DF2 3 of 5 starts of Si3H8* on the clean face didn't stay as they were. The lowest of those became SiH3SiH2SiH2* + H*, 0.68 eV below the given state, which may be short-lived.", "On PET-MAD 49 of 112 starts of Si3H8* on the clean face broke up, so it may split as it lands. Its state is only the lowest that stayed whole."]}, "run_times": ["a search for a fragment's layers with the learned potential PET-MAD (208 atoms): 10,047 s on 16 vCPUs (AMD EPYC).", "anneals by molecular dynamics, and relaxations with a learned potential, and not DFT (128 atoms): 137 s on one shared H100.", "relaxations with a learned potential, and not DFT (128 atoms): 2 s on one shared H100.", "rev-vdW-DF2 relaxation of a slab in our DFT code, 5 runs (128 atoms): 119 to 275 s each on 16 vCPUs (AMD EPYC, Intel Xeon).", "rev-vdW-DF2 single point on a slab in our DFT code, with a search for lower electronic states, 3 runs (128 to 139 atoms): 147 to 699 s each on 16 vCPUs (AMD EPYC, Intel Xeon).", "a search for a fragment's poses with the learned potential PET-MAD (107 atoms): 722 s on 16 vCPUs (AMD EPYC).", "a search for a step's saddles with the learned potential PET-MAD, 2 runs (107 to 139 atoms): 3,274 to 5,544 s each on 16 vCPUs (AMD EPYC).", "a search for a fragment's poses among spectators with the learned potential PET-MAD (139 atoms): 724 s on 16 vCPUs (AMD EPYC).", "rev-vdW-DF2 search for a saddle and its ends in our DFT code, with the learned potential PET-MAD choosing the steps (139 atoms): 19,611 s on 16 vCPUs (Intel Xeon).", "r²SCAN+rVV10 single point on a slab in our DFT code, with a search for lower electronic states, 2 runs (128 to 139 atoms): 239 to 257 s each on 16 vCPUs (AMD EPYC, Intel Xeon).", "optB88-vdW single point on a slab in our DFT code, with a search for lower electronic states, 2 runs (128 to 139 atoms): 58 to 149 s each on 16 vCPUs (AMD EPYC, Intel Xeon).", "RPBE single point on a slab in our DFT code, with a search for lower electronic states, 2 runs (128 to 139 atoms): 38 to 75 s each on 16 vCPUs (AMD EPYC, Intel Xeon).", "rev-vdW-DF2 relaxation of a held top in our DFT code, with the learned potential PET-MAD choosing the steps (139 atoms): 272 s on 16 vCPUs (Intel Xeon).", "rev-vdW-DF2 force constants of an adsorbate by finite differences in our DFT code, 2 runs (139 atoms): 967 to 1,178 s each on 16 vCPUs (Intel Xeon)."]}